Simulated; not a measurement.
{"formula": "La3Ni2Al2", "space_group": "Pbcm", "property": "electric field gradients and quadrupole couplings", "method": {"name": "r²SCAN", "program": "our DFT code", "known_error": "In our tests on 74 crystals, 83 quadrupole couplings of various elements lay typically 10% from the measured ones, and within 25% four times in five, though small ones can be far off."}, "notes": ["The gradients are for atoms at rest. Vzz is the tensor's principal value of largest size. A coupling is the size of eQVzz/h, for the isotope's tabulated quadrupole moment Q (Stone, IAEA, INDC(NDS)-0833, 2021). A site's number counts its element's sites in the structure's order.", "The gradient at Ni is less sure than the known error says. In our repeats of gradients over 0.3 × 10²¹ V/m² that passed our other checks, our DFT code's and VASP's sizes differed by over a quarter at 17 of 48 sites of Ni and 12 of 44 of Ir, against 4% of all others."], "caution": "Some of these results are doubtful; see the notes after them.", "values": {"sites": {"La1": {"Vzz_1e21_V_per_m2": -5.91, "asymmetry": 0.95, "isotope": "139La", "quadrupole_coupling_size_MHz": 29.5, "highest_NQR_line_MHz": 5.7}, "La2": {"Vzz_1e21_V_per_m2": 12.1, "asymmetry": 0.71, "isotope": "139La", "quadrupole_coupling_size_MHz": 60.1, "highest_NQR_line_MHz": 12.2}, "Ni": {"Vzz_1e21_V_per_m2": 8.2, "asymmetry": 0.12, "isotope": "61Ni", "quadrupole_coupling_size_MHz": 32.1, "highest_NQR_line_MHz": 16.1}, "Al1": {"Vzz_1e21_V_per_m2": -0.94, "asymmetry": 0.23, "Vzz_axis": "along b", "isotope": "27Al", "quadrupole_coupling_size_MHz": 3.34, "highest_NQR_line_MHz": 0.992}, "Al2": {"Vzz_1e21_V_per_m2": -0.66, "asymmetry": 0.55, "Vzz_axis": "along c", "isotope": "27Al", "quadrupole_coupling_size_MHz": 2.33, "highest_NQR_line_MHz": 0.664}}}, "structure": {"cell": {"a": 5.799, "b": 8.469, "c": 13.144}, "sites": [["La", "4d", 0.1885, 0.2487, 0.25], ["La", "8e", 0.3332, 0.5969, 0.5939], ["Ni", "8e", 0.1034, 0.5345, 0.0868], ["Al", "4c", 0.1397, 0.25, 0], ["Al", "4d", 0.3, 0.6016, 0.25]], "relaxed_in": "r²SCAN", "starting_structure": "a guess, made by putting other elements into another crystal's structure, and relaxing or resizing it with learned potentials"}, "ground_state": {"method": "r²SCAN", "program": "our DFT code", "energy_above_hull_meV_per_atom": 40, "magnetic_order": "none"}, "notes_on_the_results": {"notes": ["By Löwdin's projections, Al1's p orbital along the axis of Vzz holds 0.85 electrons, and the two across it 0.80 each on average; Al2's p orbital along the axis of Vzz holds 0.84 electrons, and the two across it 0.78 each on average. These counts move charge from anions to cations, so they compare only between sites with like neighbours, and to about 0.03 electron. In our tests an imbalance of under 0.2 electron followed the gradient poorly.", "At La1, La2 and Ni, a coarser mesh of k-points may change the gradient by up to a quarter, or by 0.04 × 10²¹ V/m² where it is small.", "Where the asymmetry is near 1, Vzz's sign and axis say little."]}, "run_times": {"this_property": ["Our DFT code, r²SCAN single point with electric field gradients, 2 runs (28 atoms): 33 s (96 k-points) and 67 s (168 k-points) on 16 vCPUs (Intel Xeon).", "Our DFT code, r²SCAN single point (28 atoms, 140 k-points): 92 s on 16 vCPUs (Intel Xeon).", "Together these used 51 vCPU-minutes."]}}